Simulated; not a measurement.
{"formula": "ScFe3Ge2", "space_group": "P6/mmm", "property": "orbital make-up of the electronic states", "method": {"name": "r²SCAN, with Löwdin's projections of the states", "program": "our DFT code", "known_error": "In our tests on 61 crystals, our DFT code and VASP agreed within 0.05 eV on a centre and 1 point on a share nine times in ten, but another choice of orbitals often changes a share by 10 to 60% of itself, and typically moves a centre by 0.1 eV, or by 0.3 for an early metal's d and 0.7 for a metal's p."}, "notes": ["Our DFT code projects the states on free atoms' orbitals, made orthogonal by Löwdin's method, and our own script averages over energy, so counts and shares are approximate.", "A shell's centre is the mean energy of the middle 80% of its filled states, over all its element's atoms, and its marks are the means around their 10% and 90% points. Its count includes its share of the bonds, so a formally empty shell has one too.", "Energies are from the Fermi level, and states are counted down to −12 eV, or −17 for Sc 3d, Ge 4s and Ge 4p. A shell may have gaps between its marks, so its centre is a mean and needn't be a level. Weight in a distant band can pull a mark far out, and the centre too.", "Densities of states are of both spins, and are converged to about 5%, except beside narrow peaks and in dips. Those at the Fermi level are averaged over about 0.1 eV, so beside a steep edge they take in its tail.", "The rest of the states lies in shells that aren't named, such as most elements' outer s, or in no orbital, as between the atoms. Most metals' empty p shells aren't projected on, so their neighbours' counts and shares take in part of that weight.", "The d shell of Sc is wide enough to take in part of the neighbours' states, so its weight in the filled states and at the Fermi level can be too high.", "The remaining notes are on the crystal's structure and ground state.", "r²SCAN puts the magnetic metals Cr, Fe and Co too low in energy beside many of their compounds, so one that has been made can seem unstable, most of all where that element is among its competing phases.", "r²SCAN can give a metal moments that are too large, or that the real one lacks, and can choose the wrong order."], "values": {"filled_shells": {"Sc 3d": {"electrons_per_atom": 1.9, "centre_eV": -1.87, "lower_mark_eV": -6.4, "upper_mark_eV": -0.3}, "Fe 3d": {"electrons_per_atom": 6.8, "centre_eV": -2.64, "lower_mark_eV": -4.6, "upper_mark_eV": -0.9}, "Ge 4s": {"electrons_per_atom": 1.4, "centre_eV": -9.65, "lower_mark_eV": -11.7, "upper_mark_eV": -4.3}, "Ge 4p": {"electrons_per_atom": 3.2, "centre_eV": -4.11, "lower_mark_eV": -7.3, "upper_mark_eV": -1.2}}, "states_at_the_fermi_level_per_eV_per_atom": 0.21, "mean_states_per_eV_per_atom_in_ranges_from_the_fermi_level": {"−1.5 to 0 eV": 0.78, "−0.3 to 0 eV": 0.38, "0 to 0.3 eV": 0.36, "0 to 1.5 eV": 0.8}, "shares_at_the_fermi_level_percent": {"Fe 3d": 52, "Sc 3d": 26, "Ge 4p": 11, "Ge 4s": 2, "the rest": 8}, "states_at_the_fermi_level_per_eV_per_atom_of_its_element": {"Sc 3d": 0.33, "Fe 3d": 0.22, "Ge 4s": 0.013, "Ge 4p": 0.07}}, "structure": {"cell": {"a": 5.067, "c": 3.922}, "sites": [["Sc", "1a", 0, 0, 0], ["Fe", "3g", 0.5, 0, 0.5], ["Ge", "2c", "1/3", "2/3", 0]], "relaxed_in": "r²SCAN", "starting_structure": "a calculated one from the Alexandria database"}, "ground_state": {"method": "r²SCAN", "program": "our DFT code", "energy_above_hull_meV_per_atom": 80, "magnetic_order": "antiferromagnetic"}, "notes_on_the_results": {"notes": ["Within 1.5 eV of the Fermi level the density of states, per eV and atom and averaged over about 0.1 eV, is highest (1.36) at +1.35 eV. Within 1.5 eV of the Fermi level it is lowest (0.20) at +0.05 eV.", "The remaining notes are on the crystal's structure and ground state.", "Another structure of this formula, one from Alexandria in space group P6_3/mmc, lies 37 meV per atom below the crystal."]}, "run_times": {"this_property": ["Our DFT code, r²SCAN single point with density of states (12 atoms, 320 k-points, 2,025-point k-mesh for the density of states, spin-polarised): 49 s on 16 vCPUs (Intel Xeon)."]}}